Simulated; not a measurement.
{"formula": "USi2", "space_group": "I4_1/amd", "property": "a calculation that gave no result", "of": "relaxed structure and ground state", "method": {"name": "r²SCAN-L", "program": "VASP 6.6.1", "in_general": "The crystal is relaxed with density functional theory in VASP, a plane-wave PAW code, using r²SCAN-L, a meta-GGA functional that takes the density's Laplacian in place of the orbitals' kinetic energy, with spin. DFT starts from a learned potential's guess (PET-MAD or PET-OMat) where that lies near the starting structure, and from the starting structure too where the guess goes far. A few collinear magnetic orders are tried wherever a moment survives, and the relaxation keeps the starting symmetry unless such an order lowers it. All this is at 0 K, for perfectly ordered crystals, without zero-point energy, spin–orbit coupling, a Hubbard U or long-range dispersion forces. VASP gives the energies, forces and stresses, and our own optimiser moves the atoms and the cell, with the stress corrected for the finite cutoff. With moments it converges badly in VASP at these settings. In our tests on 16 small magnets a tenth of its runs failed, and only four crystals had a result after four or more hours on 16 CPUs. Four elements that it doesn't take here converged in it to energies that seem too low by over 0.1 eV per atom, and a compound could do the same.", "caveats": ["Real samples usually lack some of their Si. This is the ideal structure, with none missing."]}, "notes": ["Its times may leave out other runs that it had begun."], "structure": {"relaxed_in": null, "starting_structure": "a calculated one from the Materials Project", "before_relaxation": {"left_out_as_compressed": true, "compared_with": "the relaxed cell, which is over 3% larger"}}, "notes_on_the_results": {"notes": ["The electrons did not reach self-consistency."]}, "run_times": {"this_calculation": ["VASP, r²SCAN-L single point, 8 runs (6 atoms): from 2.2 min (243 k-points, light settings) to 51 min (243 k-points, spin-polarised, light settings) on 4 vCPUs (AMD EPYC), summing to 2.9 h.", "VASP, r²SCAN-L single point, 5 runs (spin-polarised): from 5.2 min (12 atoms, 128 k-points, light settings) to 35 min (24 atoms, 108 k-points, light settings) on 16 vCPUs (AMD EPYC), summing to 1.8 h.", "VASP, r²SCAN-L single point (24 atoms, 120 k-points, spin-polarised): 91 min on 32 vCPUs (AMD EPYC).", "The learned potential PET-OMat, finite-difference Hessian to precondition DFT's relaxation, 7 runs: from 9 s (6 atoms) to 14 s (24 atoms) on 4 vCPUs (AMD EPYC), summing to 80 s.", "VASP, r²SCAN-L relaxation, 4 runs (spin-polarised): from 29 min (6 atoms, 243 k-points, 5 steps) to 73 min (6 atoms, 400 k-points, 8 steps) on 16 vCPUs, summing to 3.4 h.", "VASP, r²SCAN-L relaxation, 2 runs (spin-polarised): 69 min (12 atoms, 225 k-points, 6 steps) and 2.9 h (24 atoms, 50 k-points, 8 steps) on 32 vCPUs.", "VASP, r²SCAN-L single point, with its SCF unconverged, 2 runs (12 atoms, 128 k-points, spin-polarised, light settings): 57 to 61 min each on 16 vCPUs (AMD EPYC).", "VASP, check of an input that wasn't run, unfinished: 2 s on 16 vCPUs (AMD EPYC).", "VASP, check of an input that wasn't run, unfinished: 2 s on 32 vCPUs (AMD EPYC).", "VASP, r²SCAN-L relaxation, with its SCF unconverged, 2 runs (24 atoms, 120 k-points, spin-polarised): 3.7 to 4.1 h each on 32 vCPUs (AMD EPYC).", "Together these used 555 vCPU-hours."]}}